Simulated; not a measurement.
{"formula": "Sc4FeGa12", "space_group": "Im-3m", "property": "electric field gradients and quadrupole couplings", "method": {"name": "r²SCAN", "program": "dft", "known_error": "In our tests on 74 crystals, none a known magnet or with a U, 83 quadrupole couplings lay typically 10% from the measured ones, but small ones can be far off, and in four salts with nearly degenerate d orbitals Fe's Mössbauer splittings were mostly 1.6 to 3 times too large."}, "notes": ["The gradients are for atoms at rest. Vzz is the tensor's principal value of largest size. A coupling is the size of eQVzz/h, for the isotope's tabulated quadrupole moment Q (Stone, IAEA, INDC(NDS)-0833, 2021). A site's number counts its element's sites in the structure's order.", "The gradients are those of the magnetic state, whose order, uneven filling of the orbitals or slight distortion can give a site a gradient or an asymmetry that the structure's symmetry forbids. Where it makes a site's atoms differ, the largest is given. An NQR line leaves out the hyperfine field of that order, which would split it.", "The remaining notes are on the crystal's structure and ground state.", "r²SCAN puts the magnetic metals Cr, Fe and Co too low in energy beside many of their compounds, so one that has been made can seem unstable, most of all where that element is among its competing phases.", "r²SCAN can give a metal moments that are too large, or that the real one lacks, and can choose the wrong order."], "caution": "Some of these results are doubtful; see the notes after them.", "structure": {"cell": {"a": 8.275}, "sites": [["Sc", "8c", 0.25, 0.25, 0.25], ["Fe", "2a", 0, 0, 0], ["Ga", "12d", 0.25, 0, 0.5], ["Ga", "12e", 0.2866, 0, 0]], "relaxed_in": "r²SCAN", "starting_structure": "a calculated one from the Alexandria database"}, "values": {"sites": {"Sc": {"Vzz_1e21_V_per_m2": 1.38, "asymmetry": 0.0, "isotope": "45Sc", "quadrupole_coupling_size_MHz": 7.36, "highest_NQR_line_MHz": 1.58}, "Fe": {"Vzz_1e21_V_per_m2": 0.0}, "Ga1": {"Vzz_1e21_V_per_m2": 6.0, "asymmetry": 0.0, "Vzz_axis": "along ⟨100⟩", "isotope": "69Ga", "quadrupole_coupling_size_MHz": 24.8, "highest_NQR_line_MHz": 12.4}, "Ga2": {"Vzz_1e21_V_per_m2": -1.77, "asymmetry": 0.0, "Vzz_axis": "along ⟨100⟩ (towards a neighbouring Fe)", "isotope": "69Ga", "quadrupole_coupling_size_MHz": 7.31, "highest_NQR_line_MHz": 3.66}}}, "ground_state": {"method": "r²SCAN", "program": "dft", "energy_above_hull_meV_per_atom": 15, "magnetic_order": "ferromagnetic"}, "notes_on_the_results": {"notes": ["By Löwdin's projections, Ga1's p orbital along the axis of Vzz holds 0.61 electrons, and the two across it 0.78 each on average; Ga2's p orbital along the axis of Vzz holds 0.74 electrons, and the two across it 0.76 each on average. These counts move charge from anions to cations, so they compare only between sites with like neighbours, and to about 0.03 electron. In our tests an imbalance of under 0.2 electron followed the gradient poorly.", "At Sc, a coarser mesh of k-points may change the gradient by up to a quarter, or by 0.04 × 10²¹ V/m² where it is small."]}, "run_times": {"this_property": ["r²SCAN single point with electric field gradients, 2 runs (17 atoms, spin-polarised): 22 s (7×7×7 k-mesh) and 27 s (9×9×9 k-mesh) on 16 vCPUs (AMD EPYC).", "r²SCAN single point (17 atoms, 8×8×8 k-mesh, spin-polarised): 32 s on 16 vCPUs (AMD EPYC).", "Together these used 22 vCPU-minutes."]}}